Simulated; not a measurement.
{"formula": "C12H10AgN5O3", "space_group": "P-1", "property": "refractive index and optical absorption", "method": {"name": "r²SCAN+rVV10 by independent particles, moved to HSE06's gap, without excitons, local fields, phonons or spin–orbit coupling", "program": "dft", "known_error": "In our tests on three crystals of molecules or rare-gas atoms the refractive index was 6 to 9% too high, partly because their relaxed cells are denser than the measured ones."}, "notes": ["Local fields, which are strong in a molecule or a molecular ion, would lower the index most along its bonds, and can halve the birefringence, though they hardly changed a carbonate's.", "The onsets rest on HSE06's gap, which is too narrow in such crystals, and leave out excitons, which lower a real edge and so take back much of that error, or reverse it. In our two tests, that gap lay 0.3 and 0.4 eV above the measured edge of absorption.", "Coordinates of k are in the reciprocal axes of the conventional cell.", "The remaining notes are on the crystal's structure and ground state.", "r²SCAN+rVV10 puts Cu's and Ag's filled d levels too high, so such a compound's gap is typically 0.6 to 1.1 eV too narrow, and can close."], "caution": "The crystal's structure or ground state is in some doubt; see the notes after the results.", "values": {"refractive_index_at_long_wavelengths": 1.82, "electronic_permittivity": 3.32, "refractive_index_at_589_nm": 1.87, "refractive_index_at_589_nm_by_polarisation": {"at 60° from c": 1.69, "at 37° from b": 1.89, "at 31° from c": 2.01}, "birefringence_at_long_wavelengths": 0.288, "birefringence_at_589_nm": 0.322, "abbe_number": 22, "onset_of_direct_absorption_at_1_per_μm_eV": 3.91, "onset_above_band_gap_eV": 0.02, "onset_of_direct_absorption_at_10_per_μm_eV": 4.25, "direct_absorption_at_589_nm_per_μm": 0, "efficiency_of_an_ideal_solar_cell_0.5_μm_thick_by_direct_absorption_percent": 0.1}, "structure": {"cell": {"a": 8.63, "b": 8.875, "c": 9.258, "alpha": 108.01, "beta": 101.3, "gamma": 108.62}, "sites": [["Ag", "2i", 0.105, 0.2717, 0.5102], ["C", "2i", 0.0983, 0.6785, 0.2409], ["C", "2i", 0.1287, 0.8364, 0.2261], ["C", "2i", 0.1464, 0.2752, 0.1632], ["C", "2i", 0.1694, 0.5669, 0.1661], ["C", "2i", 0.2317, 0.8746, 0.1346], ["C", "2i", 0.2755, 0.6059, 0.0751], ["C", "2i", 0.3052, 0.763, 0.0625], ["C", "2i", 0.3132, 0.293, 0.2694], ["C", "2i", 0.4453, 0.2524, 0.488], ["C", "2i", 0.4577, 0.3162, 0.2195], ["C", "2i", 0.4023, 0.7007, 0.6945], ["C", "2i", 0.4121, 0.7395, 0.5617], ["O", "2i", 0.1612, 0.0145, 0.6072], ["O", "2i", 0.2158, 1.0166, 0.8481], ["O", "2i", 0.3056, 0.2586, 0.8154], ["N", "2i", 0.0072, 0.6034, 0.324], ["N", "2i", 0.0171, 0.455, 0.3041], ["N", "2i", 0.1133, 0.4307, 0.2089], ["N", "2i", 0.2287, 0.0967, 0.7583], ["N", "2i", 0.3098, 0.2683, 0.4051], ["H", "2i", 0.0368, 0.1728, 0.1662], ["H", "2i", 0.0776, 0.9248, 0.287], ["H", "2i", 0.1487, 0.2415, 0.0401], ["H", "2i", 0.2587, 0.9931, 0.1156], ["H", "2i", 0.3305, 0.5193, 1.0187], ["H", "2i", 0.3897, 0.8051, 0.9975], ["H", "2i", 0.2893, 0.6901, 0.732], ["H", "2i", 0.3109, 0.7652, 0.4984], ["H", "2i", 0.4349, 0.2297, 0.595], ["H", "2i", 0.4536, 0.3367, 0.1096]], "relaxed_in": "r²SCAN+rVV10", "starting_structure": "a measured one from the Crystallography Open Database"}, "ground_state": {"method": "r²SCAN+rVV10", "program": "dft", "energy_above_hull_meV_per_atom": 388, "magnetic_order": "none"}, "notes_on_the_results": {"notes": ["Every transition is moved up by 1.20 eV, which makes the least direct gap 3.91 eV, as in HSE06. The band gap in HSE06 is 3.88 eV, and without phonons nothing is absorbed between the two.", "The transition across r²SCAN+rVV10's least direct gap, at a point near k = (0.23, −0.32, 0.3), is weak: its Kane energy 2|p|²/m is 0.13 eV, as a mean over polarisations. The first transition at that point whose mean Kane energy is 1 eV or more lies 1.48 eV higher.", "Some polarisation reaches 1 per μm at 3.91 eV, and at 4.00 eV all of them do, a spread of 0.10 eV. The first polarisation lies at 35° from b and the last at 27° from a, 88° apart.", "Up to 11 eV, the mean ε₂, smoothed by 0.1 eV, has 6 peaks, of which the lowest in energy and the most prominent are 0.79 at 4.2 eV, 3.9 at 5.5 eV, 3.0 at 6.0 eV and 5.1 at 6.6 eV.", "The remaining notes are on the crystal's structure and ground state.", "The crystal's relaxation moved far from the starting structure.", "Its volume ends 10% smaller than in the measured structure from which it began. The calculation leaves out thermal and zero-point expansion."]}, "run_times": {"this_property": ["HSE06 single point with band energies (62 atoms, 18 k-points, bands at 7 k-points): 42 s on 32 vCPUs (Intel Xeon).", "r²SCAN+rVV10 single point with independent-particle optics (62 atoms, 36 k-points, 268 bands, k·p interpolation between the k-points): 69 s on 16 vCPUs (Intel Xeon).", "r²SCAN+rVV10 single point with independent-particle optics (62 atoms, 36 k-points, 1 k-point for the optics, 86 empty bands): 44 s on 16 vCPUs (Intel Xeon).", "Together these used 53 vCPU-minutes."]}}